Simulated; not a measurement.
{"material": "amorphous Al₀.₇Ti₀.₃O₁.₆₅ on AlGaAs₂", "family": "amorphous insulators on silicon, germanium and other cubic channels", "design": {"channel": "AlGaAs2", "host": "Al", "guest": "Ti", "share": 0.3, "nitrogen": 0}, "what": "one cell of amorphous Al₀.₇Ti₀.₃O₁.₆₅", "formula": "Al30Ti13O71", "method": "Quenched from the melt with the learned potential PET-MAD, which also gave the vibrations, and relaxed with its cell in r²SCAN (our DFT code). The gap with vibrations is from one snapshot, so its difference from the gap at rest is noisy. A gap is at Γ. It passes over one filled level for every 20 anions, and up to as many empty ones that are spread over fewer than ten atoms. The optical permittivity is from r²SCAN in VASP.", "check_against_measurements": {"summary": "This method failed its check, against internal photoemission from one group on 12 channels and photoemission from seven groups on silicon. Between channels, a change in the insulator's conduction edge over the channel's valence edge was 0.68 eV off (root mean square), where 0.5 was allowed and predicting no change gives 0.70. A change of insulator was 0.69 eV off for electrons, against 0.64, and 0.87 for holes, against 0.92. Without silica, both were about twice as far off as predicting no change. Against internal photoemission, the conduction edges of insulators other than silica lay 0.5 eV too low on silicon, on average, and 0.5 eV too high on germanium. Barriers for holes were 0.7 eV too high on average, and Al₂O₃'s and HfO₂'s on silicon 0.9 to 2.3 eV too high. Nine of the alloy channels weren't compared, SiGe among them. The channel's gap, which the barrier for electrons subtracts, is unchecked, as are the density, the permittivity and the bonds.", "properties": {}}, "caveats": ["By our own rule, a cell is partly crystallised if its cations' strongest Bragg peak is over half a perfect crystal's. Glassy ones have 0.15 to 0.4 of it, and some lie between.", "The hybrid's gaps of these glasses can miss those of real films by about 2 eV either way. Silica's is 9.9 eV against a measured 8.9 (Afanas'ev and Stesmans, 2000)."], "quench_ps": 14.7, "partly_crystallised": false, "density_g_cm3": 3.116, "optical_permittivity_zz": 3.345, "gap_ev": {"r2scan": 3.578, "hse06": 4.911, "dielectric_dependent_pbe0": 6.199, "dielectric_dependent_pbe0_with_vibrations": 6.059}, "cations": {"Al": {"anions_around": 4.467, "median_bond_angstrom": 1.804}, "Ti": {"anions_around": 5.385, "median_bond_angstrom": 1.933}}, "largest_force_left_ev_angstrom": 0.053, "structure_from_learned_potential": {"lattice_angstrom": [[11.114, 0.0, 0.0], [0.0, 11.114, 0.0], [0.0, 0.0, 11.114]], "sites_fractional": [["O", 0.8014, 0.3604, 0.9485], ["Al", 0.0633, 0.1572, 0.2002], ["O", 0.1499, 0.1789, 0.0617], ["O", 0.3972, 0.1086, 0.0871], ["Al", 0.7708, 0.1595, 0.1231], ["O", 0.4412, 0.5991, 0.9874], ["Ti", 0.2407, 0.909, 0.3188], ["Ti", 0.498, 0.8707, 0.7541], ["Al", 0.8534, 0.1904, 0.689], ["O", 0.2007, 0.3795, 0.6726], ["O", 0.5966, 0.7189, 0.5174], ["Al", 0.4664, 0.3736, 0.3728], ["O", 0.1568, 0.2561, 0.2893], ["Ti", 0.8535, 0.064, 0.4083], ["O", 0.6961, 0.5415, 0.3101], ["Ti", 0.9495, 0.472, 0.0654], ["Al", 0.7025, 0.6431, 0.1827], ["Al", 0.2208, 0.5298, 0.7145], ["O", 0.7246, 0.9435, 0.4377], ["Ti", 0.687, 0.9109, 0.2697], ["O", 0.9833, 0.2361, 0.7677], ["O", 0.7898, 0.8537, 0.8739], ["O", 0.8637, 0.3847, 0.42], ["O", 0.7598, 0.7704, 0.2567], ["O", 0.9538, 0.1807, 0.3259], ["Ti", 0.6407, 0.1241, 0.8855], ["O", 0.8448, 0.1493, 0.5384], ["O", 0.4371, 0.815, 0.9469], ["Ti", 0.4541, 0.9899, 0.1959], ["O", 0.6175, 0.1856, 0.0535], ["O", 0.6095, 0.2736, 0.8275], ["Al", 0.954, 0.653, 0.713], ["O", 0.3405, 0.5212, 0.8173], ["O", 0.9471, 0.5276, 0.6095], ["O", 0.4314, 0.8916, 0.5818], ["O", 0.1162, 0.0106, 0.2432], ["O", 0.0397, 0.6184, 0.3497], ["Al", 0.3962, 0.6482, 0.2958], ["Ti", 0.8903, 0.9416, 0.977], ["O", 0.4266, 0.291, 0.237], ["O", 0.4622, 0.5341, 0.3911], ["Al", 0.2056, 0.3199, 0.5205], ["Al", 0.7215, 0.3891, 0.8132], ["O", 0.3643, 0.2986, 0.9717], ["Al", 0.0077, 0.336, 0.3474], ["Al", 0.1307, 0.2377, 0.7127], ["Ti", 0.2961, 0.796, 0.5687], ["O", 0.3408, 0.8718, 0.167], ["O", 0.1608, 0.9082, 0.6865], ["O", 0.6106, 0.3408, 0.4117], ["O", 0.1288, 0.7954, 0.2419], ["Al", 0.7337, 0.3846, 0.3289], ["O", 0.1849, 0.8971, 0.475], ["O", 0.0425, 0.3822, 0.9602], ["Al", 0.8254, 0.4373, 0.5643], ["Al", 0.5235, 0.7209, 0.0472], ["O", 0.9091, 0.6406, 0.8777], ["O", 0.591, 0.7376, 0.7808], ["O", 0.9633, 0.9313, 0.4081], ["Al", 0.3045, 0.2131, 0.3114], ["Al", 0.1286, 0.6367, 0.217], ["O", 0.3391, 0.7669, 0.396], ["Al", 0.4779, 0.259, 0.0863], ["Al", 0.0065, 0.8941, 0.2556], ["O", 0.5866, 0.9291, 0.1289], ["O", 0.9348, 0.1834, 0.0922], ["O", 0.7647, 0.0626, 0.2518], ["O", 0.7881, 0.5271, 0.104], ["O", 0.9186, 0.8974, 0.1278], ["O", 0.3521, 0.7597, 0.7351], ["Ti", 0.7875, 0.9123, 0.7143], ["O", 0.6937, 0.5266, 0.5607], ["Al", 0.6101, 0.5807, 0.4365], ["Al", 0.7025, 0.3959, 0.0658], ["O", 0.7438, 0.308, 0.1923], ["O", 0.6764, 0.7004, 0.024], ["O", 0.989, 0.0516, 0.8965], ["O", 0.9293, 0.9512, 0.6538], ["O", 0.6952, 0.5465, 0.7994], ["Al", 0.0678, 0.6824, 0.9284], ["O", 0.8064, 0.7303, 0.6867], ["Al", 0.28, 0.1515, 0.9749], ["Al", 0.0427, 0.8911, 0.5583], ["O", 0.5266, 0.0139, 0.8369], ["Al", 0.421, 0.4476, 0.9452], ["O", 0.7626, 0.0847, 0.767], ["Al", 0.6681, 0.6508, 0.6616], ["O", 0.1463, 0.1839, 0.5681], ["O", 0.7913, 0.3378, 0.6806], ["O", 0.5474, 0.4066, 0.0437], ["O", 0.6348, 0.9175, 0.6482], ["Al", 0.2971, 0.8531, 0.0152], ["O", 0.2746, 0.5898, 0.2218], ["O", 0.2499, 0.9824, 0.9432], ["Al", 0.5806, 0.8826, 0.4977], ["O", 0.0457, 0.6139, 0.0779], ["O", 0.1878, 0.1637, 0.8389], ["O", 0.1009, 0.4166, 0.4532], ["O", 0.2317, 0.6149, 0.5727], ["Ti", 0.1215, 0.9663, 0.8329], ["O", 0.038, 0.8412, 0.905], ["O", 0.5293, 0.9236, 0.3446], ["Al", 0.3559, 0.6752, 0.8742], ["O", 0.9886, 0.4126, 0.2052], ["O", 0.5277, 0.6834, 0.2033], ["Al", 0.7507, 0.6861, 0.881], ["O", 0.2265, 0.7227, 0.9614], ["O", 0.0241, 0.7335, 0.5815], ["O", 0.3422, 0.3022, 0.444], ["Ti", 0.0727, 0.586, 0.4981], ["O", 0.3343, 0.0555, 0.3191], ["O", 0.7712, 0.0547, 0.9957], ["Ti", 0.0249, 0.2209, 0.9509], ["O", 0.1046, 0.6132, 0.7842]]}, "structure_after_r2scan": {"lattice_angstrom": [[11.347, -0.067, -0.084], [-0.067, 11.033, 0.122], [-0.084, 0.122, 10.93]], "sites_fractional": [["O", 0.7953, 0.3514, 0.9502], ["Al", 0.065, 0.1615, 0.2065], ["O", 0.1491, 0.1865, 0.0661], ["O", 0.396, 0.1112, 0.0866], ["Al", 0.7755, 0.1596, 0.124], ["O", 0.4452, 0.607, 0.9909], ["Ti", 0.2449, 0.9128, 0.314], ["Ti", 0.4954, 0.8704, 0.7474], ["Al", 0.8478, 0.1905, 0.6866], ["O", 0.1978, 0.3809, 0.6709], ["O", 0.5988, 0.7196, 0.5109], ["Al", 0.4703, 0.3668, 0.3797], ["O", 0.1604, 0.257, 0.2967], ["Ti", 0.8582, 0.0561, 0.4165], ["O", 0.6916, 0.5309, 0.3051], ["Ti", 0.9508, 0.4775, 0.0644], ["Al", 0.7017, 0.6377, 0.1782], ["Al", 0.218, 0.5297, 0.7185], ["O", 0.7308, 0.9308, 0.4341], ["Ti", 0.6933, 0.9072, 0.2652], ["O", 0.9792, 0.2359, 0.7613], ["O", 0.7909, 0.85, 0.8763], ["O", 0.8609, 0.3844, 0.4222], ["O", 0.7568, 0.7636, 0.2564], ["O", 0.9588, 0.1781, 0.3337], ["Ti", 0.6412, 0.1183, 0.8885], ["O", 0.8272, 0.1562, 0.5321], ["O", 0.4353, 0.8211, 0.9402], ["Ti", 0.4625, 0.9919, 0.1922], ["O", 0.6143, 0.1741, 0.0625], ["O", 0.6071, 0.2662, 0.8267], ["Al", 0.9521, 0.6504, 0.7169], ["O", 0.3393, 0.5248, 0.8199], ["O", 0.9441, 0.5274, 0.6114], ["O", 0.4388, 0.8894, 0.5732], ["O", 0.1202, 0.0117, 0.2446], ["O", 0.0392, 0.6287, 0.3494], ["Al", 0.4001, 0.6389, 0.2905], ["Ti", 0.8882, 0.9386, 0.9798], ["O", 0.4294, 0.2898, 0.2394], ["O", 0.4671, 0.5283, 0.3933], ["Al", 0.2038, 0.323, 0.5139], ["Al", 0.7151, 0.3847, 0.814], ["O", 0.3653, 0.3054, 0.975], ["Al", 0.0011, 0.3368, 0.3534], ["Al", 0.1234, 0.2397, 0.708], ["Ti", 0.3093, 0.782, 0.5514], ["O", 0.3452, 0.876, 0.1666], ["O", 0.1307, 0.9446, 0.6909], ["O", 0.6104, 0.3268, 0.4174], ["O", 0.1377, 0.7971, 0.2351], ["Al", 0.7295, 0.3742, 0.3345], ["O", 0.1931, 0.8821, 0.4797], ["O", 0.0337, 0.3879, 0.956], ["Al", 0.823, 0.4395, 0.5658], ["Al", 0.5288, 0.7371, 0.0487], ["O", 0.9126, 0.6363, 0.8826], ["O", 0.5814, 0.7346, 0.7707], ["O", 0.9724, 0.9255, 0.406], ["Al", 0.3059, 0.2141, 0.3124], ["Al", 0.1336, 0.6367, 0.2189], ["O", 0.3509, 0.7597, 0.389], ["Al", 0.4813, 0.258, 0.0866], ["Al", 0.0143, 0.8901, 0.2554], ["O", 0.5793, 0.9082, 0.1215], ["O", 0.9375, 0.1835, 0.0961], ["O", 0.774, 0.0581, 0.254], ["O", 0.7924, 0.5285, 0.1003], ["O", 0.9177, 0.8909, 0.1334], ["O", 0.3474, 0.7636, 0.729], ["Ti", 0.7841, 0.9136, 0.7102], ["O", 0.6948, 0.5281, 0.5577], ["Al", 0.6124, 0.5831, 0.4301], ["Al", 0.7057, 0.3972, 0.0676], ["O", 0.7462, 0.3045, 0.1949], ["O", 0.6749, 0.698, 0.0206], ["O", 0.9823, 0.0556, 0.9016], ["O", 0.9093, 0.9532, 0.6246], ["O", 0.6943, 0.5442, 0.8021], ["Al", 0.0735, 0.6859, 0.9292], ["O", 0.8031, 0.7265, 0.6935], ["Al", 0.2766, 0.1606, 0.9789], ["Al", 0.0434, 0.8933, 0.5591], ["O", 0.5305, 0.0126, 0.8336], ["Al", 0.4236, 0.4554, 0.9504], ["O", 0.7645, 0.0811, 0.7693], ["Al", 0.666, 0.6497, 0.6605], ["O", 0.1397, 0.1878, 0.5626], ["O", 0.7862, 0.3374, 0.6827], ["O", 0.5532, 0.4055, 0.042], ["O", 0.6355, 0.9219, 0.645], ["Al", 0.3007, 0.8588, 0.0117], ["O", 0.2737, 0.5829, 0.2254], ["O", 0.2509, 0.9917, 0.9464], ["Al", 0.5841, 0.8837, 0.4942], ["O", 0.0521, 0.6148, 0.0791], ["O", 0.1779, 0.1745, 0.8446], ["O", 0.0963, 0.4221, 0.4526], ["O", 0.2278, 0.6143, 0.5709], ["Ti", 0.1152, 0.9781, 0.8441], ["O", 0.0357, 0.8436, 0.9122], ["O", 0.5383, 0.938, 0.3408], ["Al", 0.3573, 0.6798, 0.874], ["O", 0.9891, 0.4122, 0.2065], ["O", 0.5296, 0.6797, 0.2049], ["Al", 0.7579, 0.6812, 0.8824], ["O", 0.2295, 0.728, 0.959], ["O", 0.0222, 0.7355, 0.59], ["O", 0.3424, 0.3021, 0.4477], ["Ti", 0.0688, 0.5905, 0.5009], ["O", 0.3362, 0.0549, 0.3198], ["O", 0.7711, 0.0517, 0.001], ["Ti", 0.0238, 0.2248, 0.9516], ["O", 0.1039, 0.6114, 0.787]]}, "run_times": ["r²SCAN and HSE06 on the channel's crystal in our DFT code (8 atoms): 41 s on 16 vCPUs (AMD EPYC).", "melt, quench and vibrations of the glass with PET-MAD, 6 runs (114 atoms): 2,612 to 3,048 s each on 4 vCPUs (AMD EPYC).", "r²SCAN relaxation of the glass in our DFT code, 6 runs (114 atoms): 104 to 600 s each on 16 vCPUs (AMD EPYC, Intel Xeon).", "levels of the glass in our DFT code, once with HSE06 and twice with dielectric-dependent PBE0, 6 runs (114 atoms): 201 to 953 s each on 16 vCPUs (AMD EPYC).", "melt and quench of the insulator on the channel with PET-MAD, 10 runs (251 atoms): 577 to 1,556 s each on 16 vCPUs (AMD EPYC, Intel Xeon).", "r²SCAN relaxation of the stack in our DFT code, 10 runs (251 atoms): 213 to 813 s each on 16 vCPUs (AMD EPYC, Intel Xeon)."]}